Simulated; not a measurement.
{"formula": "Co3ZnGa2", "space_group": "P4/mmm", "property": "surface energy and work function", "of": {"face": "(1 1 0)", "termination": "Co3ZnGa2, with Co3ZnGa2 at 2.04 Å beneath it as cut"}, "method": {"name": "r²SCAN on a slab", "program": "dft", "known_error": "In our r²SCAN tests on four faces of Fe and Ni, work functions were 0.25 to 1.0 eV too low, and Fe's mean surface energy matched measurement; other magnets' are untested."}, "notes": ["The slab was started in the crystal's magnetic order, and no other was tried at the face.", "The surface stress is rough: in our test on one face of a metal, it went from 0.8 to 1.9 N/m with the mesh and the thickness.", "The moments are sizes, for each element's outermost atoms, however deep those lie. Each is within a sphere whose radius is about 0.4 of its atom's shortest bond, so a change in that bond at the face changes the value by that alone.", "The slab is bare and stoichiometric. A learned potential (PET-OMat) chose its cut and starting positions, from which r²SCAN relaxed it. A reconstruction may have been missed, and no other thickness was tried.", "The remaining notes are on the crystal's structure and ground state.", "r²SCAN puts the magnetic metals Cr, Fe and Co too low in energy beside many of their compounds, so one that has been made can seem unstable, most of all where that element is among its competing phases.", "r²SCAN can give a metal moments that are too large, or that the real one lacks, and can choose the wrong order."], "caution": "The crystal's structure or ground state is in some doubt; see the notes after the results.", "structure": {"cell": {"a": 2.885, "c": 8.445}, "sites": [["Co", "1a", 0, 0, 0], ["Co", "2g", 0, 0, 0.3293], ["Zn", "1d", 0.5, 0.5, 0.5], ["Ga", "2h", 0.5, 0.5, 0.1691]], "relaxed_in": "r²SCAN", "starting_structure": "a calculated one from the Alexandria database", "slab": {"atoms": 72, "thickness_A": 12.2, "surface_cell": {"a": 8.16, "b": 9.38, "gamma": 115.8}}}, "values": {"surface_energy_J_per_m2": 1.65, "work_function_eV": 4.53, "tensile_surface_stress_averaged_over_directions_N_per_m": 2.0, "outer_atoms_move_out_from_slab_middle_A": {"Zn": 0.09, "Ga": 0.17, "Co": -0.05}, "moment_within_spheres_of_topmost_atoms_μB": {"Co": 1.55}, "their_moment_within_spheres_in_the_crystal_μB": {"Co": 0.98}}, "ground_state": {"method": "r²SCAN", "program": "dft", "energy_above_hull_meV_per_atom": 33, "magnetic_order": "antiferromagnetic"}, "notes_on_the_results": {"notes": ["The cut breaks 23.2 Co–Ga (2.45 to 2.49 Å), 11.6 Co–Zn (2.50 Å), 8.7 Co–Co (2.82 Å), 5.8 Ga–Ga (2.82 Å) and 2.9 Zn–Zn (2.82 Å) bonds per nm², for the two new faces together.", "The remaining notes are on the crystal's structure and ground state.", "In its magnetic order, a distortion strains the crystal by up to 2.4%, which is averaged out in the structure that is given."]}, "run_times": {"this_property": ["The learned potential PET-OMat, first guess at the structure, which DFT may not use (12 atoms): 16 s on 4 vCPUs (Intel Xeon).", "The learned potential PET-OMat, screening and relaxations of candidate slabs, 3 runs (at most 96 atoms): from 46 s (1 face) to 2.4 min (11 faces) on 16 vCPUs, summing to 4.0 min.", "r²SCAN relaxation in a fixed cell, 5 runs (spin-polarised, cell with vacuum): from 58 s (24 atoms, 91 k-points, 5 steps) to 11 min (48 atoms, 49 k-points, 7 steps) on 16 vCPUs, summing to 22 min.", "r²SCAN single point, 9 runs (spin-polarised): from 30 s (12 atoms, 2,200 k-points) to 4.5 min (72 atoms, 49 k-points, cell with vacuum) on 16 vCPUs (AMD EPYC), summing to 19 min.", "Together these used 12 vCPU-hours.", "These runs were for 5 cuts of its faces together."]}}